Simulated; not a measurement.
{"material": "amorphous SiO₂/largely crystalline HfO₂ with an oxide layer of 50% Tb and 50% W", "family": "dipole layers between amorphous silica and largely crystalline hafnia", "design": {"dopant": "W", "codopant": "Tb", "share": 50}, "added_cations_1e14_per_cm2": {"Tb": 3.63, "W": 3.63}, "method": "Learned potentials made this structure. NEP89 quenched the two films, and PET-MAD relaxed them, and then, with every mass set to 25 u, melted the middle of the stack at 5000 K, held it at 3200 K for 4.5 ps, cooled it to 1400 K in 9 ps and then to 100 K, and relaxed it. r²SCAN in our DFT code at 500 eV (PAW, Γ point, dipole correction) then relaxed it for up to 12 steps, towards 0.12 eV/Å. Atoms tagged 0 stayed where the potentials put them, and those tagged 2 moved as one body. The undoped stacks' and crystalline oxides' values were calculated beforehand in our DFT code, with the same PAW files. A threshold shift is the vacuum step of a blank, which is the same stack with a layer of HfO₂, less this stack's. The learned potential is poor for open 4f shells, so it melted Y in place of Tb, and only the DFT relaxation tells the two apart. There Tb is trivalent, with its 4f electrons held in the core, so their levels are left out of the gap.", "check_against_measurements": "This method missed its check: for six elements, differences between mean shifts were 0.32 V off, where 0.25 was allowed and predicting no change gives 0.44. That supports a large change's direction, and not its size. The other quantities are unchecked. No measured shift was compared for Tb. No measured shift was compared for W.", "limits": "There is no silicon channel, gate metal or fixed charge, and the layer was put at the interface by hand. The potentials have no explicit long-range electrostatics. PET-MAD's energies favour large dipoles more than r²SCAN's do, so it probably exaggerates differences between layers. The slab's free faces can set its gap. The melt's height is fixed by an assumed volume for each oxide, which the added thickness mostly repeats.", "note": "This is one small glass. Its step scatters from glass to glass by 0.6 to 1.2 V, depending on the layer, so only the mean of many is a prediction. A state's shares are as our DFT code divides it among the atoms, and another division would give other shares.", "caution": "Some of these results are doubtful; see the notes after them.", "zero_of_the_shifts": "The blank only adds HfO₂ to HfO₂, which should shift nothing, yet its vacuum step lies 0.26 ± 0.05 V from that of the stack with no layer, for an unknown cause. So the zero of these shifts is unsure by about that much, and those from the blank were mostly more negative than the measured ones. This layer's mean shift is negative from the blank and positive from the stack with no layer, so the calculation doesn't show which way it moves a threshold.", "threshold_shift_of_all_cells_V": {"mean": -0.208, "standard_error": 0.063, "cells": 125, "mean_from_the_stack_with_no_layer": 0.048}, "r2SCAN": {"vacuum_step_hafnia_less_silica_eV": -1.267, "slab_gap_eV": 3.475, "highest_filled_state_shares": {"O": 0.96, "Si": 0.0, "Hf": 0.03, "Tb": 0.0, "W": 0.0}, "lowest_empty_state_shares": {"O": 0.4, "Si": 0.0, "Hf": 0.04, "Tb": 0.02, "W": 0.54}, "threshold_shift_V": -0.51, "largest_force_left_eV_per_angstrom": 0.145, "dopants": {"Tb": {"effective_coordination_number": 5.49, "oxygen_bond_angstrom": 2.3, "share_of_its_oxygens_on_Si": 0.25, "share_of_its_oxygens_on_Hf": 0.45}, "W": {"effective_coordination_number": 4.63, "oxygen_bond_angstrom": 1.851, "share_of_its_oxygens_on_Si": 0.2, "share_of_its_oxygens_on_Hf": 0.35}}, "Si_O_Si_bridges": 46, "oxygens_on_one_Si": 5, "O_O_bonds": 0}, "structure_from_the_learned_potentials": {"cell_angstrom": [10.5, 10.5, 30.0], "elements": "O O Si O Si Si Si O O O O Si O O O O O O O Si O Si O Si O Si Si O O Si O Si O O O O O Si O O Si O Si Si O O Si O O O O Si Si O O O Si O Si O O O O O O O O Si O Si Si O O O O O Hf O O Hf Hf Hf O O Hf O O O O O Hf O O Hf Hf Hf Hf O O O O O Hf O Hf O O O Hf O O O O O O O Hf Hf Hf Hf Hf O Hf Hf O O O O O O Hf O O Hf O O O Hf O O Hf O O O O Tb O O Tb O O O Tb O O W O W O W O O O O O O O W Tb O", "tags": "10101110010010010110101010010010010000111011101000000100111001110110001011212111111121122221121212111121122121122222111111212111111121111221111111111111111111111111111111", "positions_angstrom": [[3.763, 1.33, 9.892], [4.858, 1.587, 7.495], [5.0, 6.963, 9.397], [4.294, 5.002, 6.573], [1.298, 8.311, 13.068], [4.346, 1.05, 11.41], [7.26, 1.767, 11.662], [9.667, 4.363, 5.978], [8.791, 8.791, 8.121], [4.852, 9.995, 11.645], [9.619, 6.216, 7.641], [8.195, 3.984, 6.598], [4.02, 6.217, 10.492], [8.882, 0.385, 5.026], [7.023, 5.058, 6.242], [7.529, 2.253, 13.287], [2.601, 3.229, 5.762], [6.354, 10.147, 16.385], [10.149, 2.587, 9.881], [2.325, 1.642, 5.862], [3.161, 1.424, 12.504], [7.65, 1.052, 5.872], [9.078, 1.322, 11.941], [9.894, 7.629, 8.377], [6.345, 2.152, 17.441], [5.708, 5.776, 6.83], [1.197, 8.036, 6.102], [1.172, 5.617, 11.23], [0.794, 8.129, 7.699], [0.125, 5.529, 6.547], [5.885, 8.172, 10.086], [8.999, 10.402, 8.127], [2.305, 1.253, 7.466], [3.9, 2.715, 17.55], [0.942, 1.291, 5.12], [7.701, 0.554, 7.424], [5.988, 5.991, 8.418], [3.509, 1.893, 8.372], [7.535, 8.667, 12.017], [5.524, 2.116, 11.863], [2.741, 6.217, 11.528], [0.524, 9.231, 5.249], [8.824, 7.996, 12.755], [6.318, 9.366, 11.152], [9.204, 0.386, 14.723], [8.339, 3.732, 8.195], [1.676, 0.732, 12.761], [3.242, 3.494, 8.382], [4.696, 9.592, 6.938], [5.389, 7.23, 6.168], [7.774, 2.646, 5.819], [4.857, 0.524, 6.237], [4.173, 8.086, 6.846], [9.287, 4.968, 10.219], [3.883, 7.493, 8.34], [3.593, 0.827, 5.253], [8.828, 3.537, 9.71], [5.45, 2.157, 14.963], [10.133, 6.11, 10.911], [1.544, 5.079, 7.207], [6.196, 0.616, 5.339], [1.029, 0.664, 11.246], [6.999, 0.332, 10.83], [10.14, 7.408, 9.95], [0.556, 6.672, 5.481], [9.418, 0.163, 9.646], [8.946, 2.731, 15.748], [10.387, 0.167, 5.606], [2.803, 8.039, 5.985], [2.924, 4.26, 6.977], [10.11, 1.168, 10.679], [10.269, 0.291, 7.217], [2.623, 2.859, 22.252], [8.427, 0.923, 22.139], [6.082, 4.475, 23.15], [6.467, 0.851, 19.674], [1.807, 6.222, 24.127], [5.061, 6.221, 21.535], [3.348, 4.723, 20.217], [1.661, 6.163, 20.296], [4.912, 5.959, 19.298], [2.573, 0.922, 17.813], [9.817, 9.835, 20.051], [8.497, 7.987, 22.182], [9.492, 0.973, 23.905], [5.082, 2.736, 21.522], [3.35, 1.663, 20.0], [6.08, 0.975, 23.157], [8.278, 2.723, 24.251], [3.137, 7.973, 24.088], [6.97, 6.227, 22.532], [10.244, 8.774, 12.643], [10.466, 7.656, 16.763], [1.808, 9.719, 24.13], [4.026, 8.004, 22.202], [6.971, 2.724, 22.532], [1.464, 2.657, 20.461], [8.276, 6.217, 24.247], [8.487, 4.449, 22.205], [1.513, 2.799, 18.304], [3.932, 5.714, 17.627], [0.33, 7.636, 20.652], [9.494, 4.473, 23.892], [8.534, 5.845, 16.229], [8.907, 4.459, 20.149], [3.133, 0.971, 24.078], [0.056, 2.715, 23.188], [3.493, 0.548, 15.991], [6.971, 9.725, 22.535], [8.141, 8.715, 18.176], [1.971, 9.856, 18.807], [8.276, 9.719, 24.258], [0.055, 6.22, 23.191], [0.054, 9.719, 23.2], [6.08, 7.975, 23.159], [0.768, 4.468, 24.965], [4.059, 4.496, 22.27], [4.038, 0.986, 22.198], [6.301, 9.49, 18.598], [10.063, 2.333, 17.56], [5.228, 2.39, 19.24], [7.568, 2.892, 20.533], [9.493, 7.973, 23.9], [8.825, 7.983, 20.072], [3.135, 4.475, 24.077], [5.467, 7.831, 19.077], [7.638, 6.161, 20.58], [2.594, 9.676, 22.253], [9.948, 2.384, 19.723], [6.322, 4.911, 14.846], [2.641, 4.348, 17.16], [4.972, 9.763, 21.706], [0.767, 0.973, 24.974], [8.493, 0.927, 20.042], [3.0, 4.12, 15.181], [6.015, 4.36, 18.827], [1.182, 7.104, 14.115], [1.806, 2.72, 24.125], [0.766, 7.967, 24.972], [7.336, 9.375, 20.517], [1.287, 9.508, 20.56], [2.586, 6.111, 22.294], [0.423, 4.532, 20.733], [1.081, 0.928, 21.172], [4.633, 0.345, 18.183], [4.644, 3.774, 13.741], [6.144, 7.406, 16.294], [9.243, 6.503, 12.217], [7.21, 4.003, 16.741], [9.912, 3.757, 13.555], [8.757, 0.895, 17.964], [5.648, 7.218, 13.598], [9.478, 9.763, 16.621], [0.618, 4.737, 16.219], [1.333, 5.696, 18.334], [5.225, 1.04, 16.359], [2.337, 7.754, 11.896], [10.08, 6.007, 17.213], [9.418, 6.294, 18.931], [6.752, 6.76, 14.83], [0.718, 1.677, 13.643], [8.315, 7.75, 14.305], [9.007, 4.071, 18.059], [3.16, 5.157, 12.692], [7.603, 2.947, 10.582], [2.962, 7.766, 20.433], [0.692, 0.784, 16.857], [9.281, 2.076, 13.978], [1.23, 4.956, 14.01], [1.912, 9.777, 13.429]]}, "structure_after_r2SCAN": {"cell_angstrom": [10.5, 10.5, 30.0], "elements": "O O Si O Si Si Si O O O O Si O O O O O O O Si O Si O Si O Si Si O O Si O Si O O O O O Si O O Si O Si Si O O Si O O O O Si Si O O O Si O Si O O O O O O O O Si O Si Si O O O O O Hf O O Hf Hf Hf O O Hf O O O O O Hf O O Hf Hf Hf Hf O O O O O Hf O Hf O O O Hf O O O O O O O Hf Hf Hf Hf Hf O Hf Hf O O O O O O Hf O O Hf O O O Hf O O Hf O O O O Tb O O Tb O O O Tb O O W O W O W O O O O O O O W Tb O", "tags": "10101110010010010110101010010010010000111011101000000100111001110110001011212111111121122221121212111121122121122222111111212111111121111221111111111111111111111111111111", "positions_angstrom": [[3.692, 1.275, 9.866], [4.858, 1.587, 7.495], [4.983, 6.94, 9.393], [4.294, 5.002, 6.573], [1.251, 8.292, 12.992], [4.275, 1.007, 11.373], [7.153, 1.736, 11.559], [9.667, 4.363, 5.978], [8.791, 8.791, 8.121], [4.811, 9.974, 11.65], [9.619, 6.216, 7.641], [8.195, 3.984, 6.598], [3.962, 6.191, 10.442], [8.882, 0.385, 5.026], [7.023, 5.058, 6.242], [7.381, 2.126, 13.176], [2.601, 3.229, 5.762], [6.255, 10.089, 15.853], [10.124, 2.621, 9.897], [2.325, 1.642, 5.862], [3.122, 1.412, 12.488], [7.65, 1.052, 5.872], [9.009, 1.279, 11.853], [9.894, 7.629, 8.377], [6.173, 1.86, 17.343], [5.708, 5.776, 6.83], [1.197, 8.036, 6.102], [1.067, 5.613, 11.236], [0.794, 8.129, 7.699], [0.125, 5.529, 6.547], [5.858, 8.142, 10.094], [8.999, 10.402, 8.127], [2.305, 1.253, 7.466], [3.696, 2.459, 17.362], [0.942, 1.291, 5.12], [7.701, 0.554, 7.424], [5.988, 5.991, 8.418], [3.509, 1.893, 8.372], [7.513, 8.738, 12.007], [5.429, 2.11, 11.744], [2.668, 6.226, 11.46], [0.524, 9.231, 5.249], [8.764, 8.044, 12.776], [6.272, 9.355, 11.134], [9.121, 0.251, 14.46], [8.339, 3.732, 8.195], [1.631, 0.719, 12.745], [3.242, 3.494, 8.382], [4.696, 9.592, 6.938], [5.389, 7.23, 6.168], [7.774, 2.646, 5.819], [4.857, 0.524, 6.237], [4.173, 8.086, 6.846], [9.168, 4.986, 10.253], [3.883, 7.493, 8.34], [3.593, 0.827, 5.253], [8.786, 3.544, 9.715], [5.418, 2.295, 14.984], [10.026, 6.129, 10.926], [1.544, 5.079, 7.207], [6.196, 0.616, 5.339], [1.009, 0.666, 11.219], [6.911, 0.314, 10.717], [10.1, 7.411, 9.953], [0.556, 6.672, 5.481], [9.422, 0.169, 9.628], [8.728, 2.554, 15.559], [10.387, 0.167, 5.606], [2.803, 8.039, 5.985], [2.924, 4.26, 6.977], [10.098, 1.18, 10.654], [10.269, 0.291, 7.217], [2.376, 2.522, 21.962], [8.168, 0.617, 21.821], [5.826, 4.135, 22.839], [6.133, 0.522, 19.466], [1.551, 5.881, 23.816], [4.826, 5.857, 21.258], [3.02, 4.312, 19.94], [1.374, 5.842, 20.024], [4.507, 5.763, 19.027], [2.383, 0.632, 17.494], [9.553, 9.571, 19.747], [8.251, 7.696, 21.873], [9.236, 0.632, 23.593], [4.823, 2.412, 21.262], [3.147, 1.314, 19.733], [5.824, 0.634, 22.846], [8.022, 2.382, 23.94], [2.88, 7.633, 23.777], [6.714, 5.887, 22.22], [10.2, 8.776, 12.593], [10.245, 7.347, 16.553], [1.551, 9.378, 23.819], [3.788, 7.638, 21.895], [6.714, 2.384, 22.221], [1.243, 2.389, 20.164], [8.02, 5.877, 23.936], [8.222, 4.063, 21.897], [1.285, 2.481, 18.029], [3.636, 5.477, 17.304], [0.143, 7.391, 20.381], [9.238, 4.133, 23.581], [8.234, 5.668, 15.991], [8.658, 4.16, 19.856], [2.876, 0.63, 23.767], [-0.201, 2.375, 22.877], [3.346, 0.491, 15.624], [6.714, 9.384, 22.224], [7.9, 8.439, 17.885], [1.816, 9.58, 18.555], [8.019, 9.378, 23.946], [-0.202, 5.88, 22.88], [-0.202, 9.378, 22.889], [5.823, 7.634, 22.848], [0.511, 4.128, 24.653], [3.799, 4.154, 21.975], [3.779, 0.639, 21.855], [6.052, 9.18, 18.317], [9.817, 2.022, 17.32], [5.028, 2.206, 19.042], [7.234, 2.598, 20.173], [9.236, 7.633, 23.589], [8.606, 7.703, 19.78], [2.878, 4.134, 23.765], [5.31, 7.52, 18.846], [7.45, 5.857, 20.321], [2.32, 9.272, 21.91], [9.673, 2.094, 19.455], [6.056, 4.929, 14.692], [2.404, 4.059, 16.906], [4.708, 9.404, 21.406], [0.51, 0.633, 24.662], [8.179, 0.638, 19.721], [2.772, 3.89, 14.939], [5.69, 4.165, 18.589], [1.122, 7.053, 13.991], [1.55, 2.38, 23.814], [0.509, 7.627, 24.661], [7.091, 9.066, 20.206], [0.988, 9.306, 20.253], [2.329, 5.798, 21.996], [0.158, 4.213, 20.482], [0.841, 0.67, 20.916], [4.439, -0.047, 17.756], [4.498, 3.689, 13.565], [5.884, 7.438, 16.115], [9.138, 6.533, 12.234], [6.886, 3.738, 16.452], [9.732, 3.666, 13.354], [8.502, 0.595, 17.669], [5.776, 7.233, 13.395], [9.206, 9.452, 16.262], [0.376, 4.516, 15.936], [1.07, 5.345, 18.078], [5.08, 0.882, 16.103], [2.271, 7.77, 11.784], [9.829, 5.702, 16.968], [9.231, 6.007, 18.71], [6.67, 6.728, 14.77], [0.653, 1.665, 13.597], [8.268, 7.836, 14.346], [8.779, 3.825, 17.77], [3.082, 5.168, 12.608], [7.531, 2.93, 10.518], [2.913, 7.186, 20.011], [0.47, 0.478, 16.625], [9.168, 1.971, 13.816], [1.077, 4.869, 13.782], [1.875, 9.75, 13.371]]}, "notes_on_the_results": {"known_limit": "Where our DFT code holds a lanthanide's 4f shell in the core, it uses pslibrary's PAW files with an added f projector. That projector was set by agreement with VASP, so a repeat in VASP isn't wholly independent. "}, "run_times": ["melt and quench of 2 cells with the learned potential PET-MAD, 64 runs (170 atoms): 2,822 to 5,839 s each on 4 vCPUs (AMD EPYC, Intel Xeon).", "r²SCAN relaxation in our DFT code, 128 runs (170 atoms): 163 to 1,241 s each on 16 vCPUs (AMD EPYC, Intel Xeon).", "HSE06 single point in our DFT code, 3 runs (170 atoms): 606 to 1,069 s each on 16 vCPUs (AMD EPYC, Intel Xeon)."]}